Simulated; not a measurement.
{"formula": "Li5RuO6", "space_group": "C2/m", "property": "magnetocrystalline anisotropy and orbital moments", "method": {"name": "r²SCAN with spin–orbit coupling, by second variation with a local stand-in for r²SCAN's exchange–correlation kernel in the spins' response", "program": "dft", "known_error": "On 20 ferromagnetic metals in our tests, given their measured structures and orders, it had the measured easy direction for 15 and the anisotropy constant within a factor of two for 10, but another order can reverse its sign."}, "notes": ["These values belong to the calculated collinear order, which may well not be the real one, and another order would have others.", "The finest k-mesh has 3,584 points, with 66 empty bands and a smearing of 0.1 eV.", "An element's sites are numbered as they come in the structure.", "The remaining notes are on the crystal's structure and ground state.", "Without a U, r²SCAN can turn an insulating oxide or halide with moments into a metal.", "r²SCAN can give a metal moments that are too large, or that the real one lacks, and can choose the wrong order."], "caution": "The crystal's structure or ground state is in some doubt; see the notes after the results.", "values": {"anisotropy_constant_MJ_per_m3": null}, "structure": {"cell": {"a": 4.99, "b": 8.645, "c": 4.954, "beta": 109.77}, "sites": [["Li", "2a", 0, 0, 0], ["Li", "4g", 0, 0.3221, 0], ["Li", "4h", 0, 0.1681, 0.5], ["Ru", "2d", 0, 0.5, 0.5], ["O", "4i", 0.2708, 0, 0.7302], ["O", "8j", 0.2335, 0.345, 0.7359]], "relaxed_in": "r²SCAN", "starting_structure": "a calculated one from the Open Quantum Materials Database"}, "ground_state": {"method": "r²SCAN", "program": "dft", "energy_above_hull_meV_per_atom": 11, "magnetic_order": "ferromagnetic"}, "notes_on_the_results": {"notes": ["None of the figures below is given as a value, since it is an oxide or a halide that comes out as a metal, which is often false and then spoils the anisotropy.", "Spin–orbit coupling is added to the collinear state by second variation. In r²SCAN the spin moments within atomic spheres are Ru 0.58, O2 0.04 μB. The net spin moment gives μ₀M = 0.12 T.", "The easiest direction comes out as [0.73 0 1]. Spins along b cost 0.154 meV per magnetic atom more, and along [1 0 −0.53], the hardest, 0.700. The barrier between the first two is K = 0.245 MJ/m³, to within about 0.078 from the k-points and their smearing.", "Orbital moments within atomic spheres, in second variation, with the spins along [0.73 0 1] and then along b, and positive where parallel to the atom's spin: Ru −0.087 and −0.086; O2 −0.007 and −0.008 μB.", "The remaining notes are on the crystal's structure and ground state.", "The ground state leaves out spin–orbit coupling, which is strong on Ru, and can change or remove the moments, and with them the order and any gap."]}, "run_times": {"this_property": ["r²SCAN single point with force-theorem magnetic anisotropy, 2 runs (12 atoms, 448 k-points, spin-polarised): 53 s and 78 s (3,584-point k-mesh for the non-self-consistent bands) on 16 vCPUs (Intel Xeon).", "pymatgen, Ewald sums of magnetic dipoles: 1 s on 4 vCPUs (AMD EPYC).", "Together these used 35 vCPU-minutes."]}}